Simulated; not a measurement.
{"material": "amorphous B₀.₉Zn₀.₁O₁.₄₅ on Si", "family": "amorphous insulators on silicon, germanium and other cubic channels", "design": {"channel": "Si", "host": "B", "guest": "Zn", "share": 0.1, "nitrogen": 0}, "what": "one periodic stack of amorphous B₀.₉Zn₀.₁O₁.₄₅ and Si(001), with two interfaces", "formula": "Zn6B54O103Si88", "method": "A stack is periodic, with two abrupt interfaces on Si(001), and has no native oxide, interlayer, hydrogen or fixed charge. The insulator has just enough extra anions to take the electrons of the faces' cut bonds. The insulator was melted and quenched between the faces by the learned potential PET-MAD, with every mass set to 25 u, under restraints that keep the channel whole, its back bonds free of anions, the anions apart and the film unpolarised. Then r²SCAN relaxed it for up to about eight steps at one k-point, with the channel's inner planes held, and lined up the two sides by the potentials at their atoms. The insulator's edges are medians over 6 cells of the glass alone, which PET-MAD quenched and r²SCAN relaxed. They are from PBE0 with 1/ε∞ of exact exchange, in one snapshot of PET-MAD's zero-point and 300 K vibrations. The channel's edges are HSE06's at r²SCAN's lattice, with the valence edge raised as spin–orbit coupling raises r²SCAN's. The code is our DFT code, but for the channel's lattice and spin–orbit shift and the glass's ε∞, which are VASP's.", "check_against_measurements": {"summary": "This method failed its check, against internal photoemission from one group on 12 channels and photoemission from seven groups on silicon. Between channels, a change in the insulator's conduction edge over the channel's valence edge was 0.68 eV off (root mean square), where 0.5 was allowed and predicting no change gives 0.70. A change of insulator was 0.69 eV off for electrons, against 0.64, and 0.87 for holes, against 0.92. Without silica, both were about twice as far off as predicting no change. Against internal photoemission, the conduction edges of insulators other than silica lay 0.5 eV too low on silicon, on average, and 0.5 eV too high on germanium. Barriers for holes were 0.7 eV too high on average, and Al₂O₃'s and HfO₂'s on silicon 0.9 to 2.3 eV too high. Nine of the alloy channels weren't compared, SiGe among them. The channel's gap, which the barrier for electrons subtracts, is unchecked, as are the density, the permittivity and the bonds.", "properties": {}}, "caveats": ["The potential feels no long-range field, and it sets where the ions near the interface end up, and so the interface's dipole. Melting eight pairs again in r²SCAN moved their mean barriers by up to 0.7 eV, and the standard errors leave that out.", "A stack has a gap if r²SCAN gives it over 0.3 eV at its one k-point. The others are averaged in, and the mean is unsound if they are the majority.", "By our own rule, a cell is partly crystallised if its cations' strongest Bragg peak is over half a perfect crystal's. Glassy ones have 0.15 to 0.4 of it, and some lie between.", "The hybrid's gaps of these glasses can miss those of real films by about 2 eV either way. Silica's is 9.9 eV against a measured 8.9 (Afanas'ev and Stesmans, 2000)."], "this_stack": {"electron_barrier_ev": 3.546, "hole_barrier_ev": 4.649, "r2scan_gap_at_one_k_point_ev": 1.216}, "mean_of_all_stacks": {"electron_barrier_ev": 3.129, "hole_barrier_ev": 5.066, "percent_with_a_gap": 90.0}, "partly_crystallised": false, "strongest_bragg_peak_of_the_cations": 0.12, "mean_atom_of_the_channel_faces": {"bonds_to_insulator_anions": 2.0, "bonds_to_insulator_cations": 0.0, "bonds_along_the_face": 0.0, "share_with_under_four_bonds": 0.0}, "largest_force_left_ev_angstrom": 0.093, "quench_ps": 14.1, "structure_from_learned_potential": {"lattice_angstrom": [[10.88, 0.0, 0.0], [0.0, 10.88, 0.0], [0.0, 0.0, 34.928]], "sites_fractional": [["Si", 0.9427, 0.9595, 0.3895], ["Si", 0.2629, 0.2554, 0.3934], ["Si", 0.0175, 0.5285, 0.3911], ["Si", 0.233, 0.7251, 0.3911], ["Si", 0.5121, 0.0107, 0.3863], ["Si", 0.7277, 0.2017, 0.3888], ["Si", 0.5509, 0.5452, 0.3915], ["Si", 0.7508, 0.7489, 0.38], ["Si", 0.1212, 0.3713, 0.3555], ["Si", 0.3707, 0.1261, 0.351], ["Si", 0.118, 0.8726, 0.3555], ["Si", 0.3817, 0.6222, 0.3526], ["Si", 0.6342, 0.3752, 0.356], ["Si", 0.8641, 0.1081, 0.3464], ["Si", 0.6182, 0.8742, 0.3461], ["Si", 0.8832, 0.6224, 0.3468], ["Si", 0.998, 0.2476, 0.3136], ["Si", 0.2444, 0.9977, 0.3138], ["Si", 0.0045, 0.7538, 0.3109], ["Si", 0.2497, 0.495, 0.314], ["Si", 0.5015, 0.2548, 0.3138], ["Si", 0.7428, 0.9933, 0.3074], ["Si", 0.4931, 0.7465, 0.3103], ["Si", 0.7514, 0.4944, 0.312], ["Si", 0.125, 0.125, 0.2725], ["Si", 0.375, 0.375, 0.2725], ["Si", 0.125, 0.625, 0.2725], ["Si", 0.375, 0.875, 0.2725], ["Si", 0.625, 0.125, 0.2725], ["Si", 0.875, 0.375, 0.2725], ["Si", 0.625, 0.625, 0.2725], ["Si", 0.875, 0.875, 0.2725], ["Si", 0.0, 0.0, 0.2336], ["Si", 0.25, 0.25, 0.2336], ["Si", 0.0, 0.5, 0.2336], ["Si", 0.25, 0.75, 0.2336], ["Si", 0.5, 0.0, 0.2336], ["Si", 0.75, 0.25, 0.2336], ["Si", 0.5, 0.5, 0.2336], ["Si", 0.75, 0.75, 0.2336], ["Si", 0.125, 0.375, 0.1947], ["Si", 0.375, 0.125, 0.1947], ["Si", 0.125, 0.875, 0.1947], ["Si", 0.375, 0.625, 0.1947], ["Si", 0.625, 0.375, 0.1947], ["Si", 0.875, 0.125, 0.1947], ["Si", 0.625, 0.875, 0.1947], ["Si", 0.875, 0.625, 0.1947], ["Si", 0.0, 0.25, 0.1557], ["Si", 0.25, 0.0, 0.1557], ["Si", 0.0, 0.75, 0.1557], ["Si", 0.25, 0.5, 0.1557], ["Si", 0.5, 0.25, 0.1557], ["Si", 0.75, 0.0, 0.1557], ["Si", 0.5, 0.75, 0.1557], ["Si", 0.75, 0.5, 0.1557], ["Si", 0.125, 0.125, 0.1168], ["Si", 0.375, 0.375, 0.1168], ["Si", 0.125, 0.625, 0.1168], ["Si", 0.375, 0.875, 0.1168], ["Si", 0.625, 0.125, 0.1168], ["Si", 0.875, 0.375, 0.1168], ["Si", 0.625, 0.625, 0.1168], ["Si", 0.875, 0.875, 0.1168], ["Si", 0.0018, 0.999, 0.0777], ["Si", 0.2508, 0.2513, 0.0773], ["Si", 0.0058, 0.4965, 0.0775], ["Si", 0.2421, 0.7568, 0.0803], ["Si", 0.5048, 0.9962, 0.0778], ["Si", 0.7497, 0.2517, 0.0774], ["Si", 0.5021, 0.5003, 0.0774], ["Si", 0.7529, 0.745, 0.0766], ["Si", 0.1375, 0.3806, 0.0362], ["Si", 0.3775, 0.1245, 0.0406], ["Si", 0.122, 0.8741, 0.0377], ["Si", 0.3721, 0.6364, 0.0451], ["Si", 0.6263, 0.3781, 0.0367], ["Si", 0.8835, 0.128, 0.0397], ["Si", 0.6315, 0.8706, 0.0373], ["Si", 0.8791, 0.6169, 0.0383], ["Si", 0.9916, 0.2699, 0.0008], ["Si", 0.271, 0.9837, 0.0028], ["Si", 0.0213, 0.7217, 0.0001], ["Si", 0.2475, 0.5375, 0.0008], ["Si", 0.5229, 0.2242, 0.0019], ["Si", 0.74, 0.021, 0.0025], ["Si", 0.4704, 0.7731, 0.0041], ["Si", 0.7802, 0.4713, 0.9982], ["O", 0.7076, 0.5032, 0.5214], ["O", 0.4882, 0.5902, 0.6458], ["O", 0.2425, 0.4426, 0.5279], ["O", 0.2863, 0.0726, 0.6478], ["O", 0.1309, 0.6253, 0.9886], ["B", 0.7009, 0.0924, 0.7158], ["O", 0.647, 0.565, 0.8968], ["O", 0.3212, 0.1895, 0.7414], ["O", 0.7691, 0.4094, 0.4637], ["O", 0.151, 0.116, 0.8428], ["Zn", 0.4092, 0.3474, 0.8828], ["O", 0.5442, 0.1394, 0.5384], ["O", 0.8744, 0.5874, 0.4849], ["B", 0.5912, 0.2554, 0.5391], ["B", 0.6455, 0.5897, 0.8581], ["O", 0.2375, 0.8882, 0.5929], ["O", 0.7099, 0.6857, 0.751], ["O", 0.6127, 0.112, 0.4018], ["O", 0.215, 0.1746, 0.5919], ["B", 0.2773, 0.9621, 0.6658], ["O", 0.1962, 0.0181, 0.7614], ["B", 0.4583, 0.5259, 0.5579], ["O", 0.9764, 0.8022, 0.8944], ["O", 0.6338, 0.125, 0.0023], ["B", 0.9009, 0.0309, 0.8749], ["B", 0.5283, 0.9788, 0.7439], ["O", 0.3741, 0.8815, 0.9898], ["O", 0.6559, 0.651, 0.4027], ["O", 0.1536, 0.4603, 0.5897], ["B", 0.7252, 0.8961, 0.6249], ["B", 0.3959, 0.6351, 0.9475], ["B", 0.2461, 0.6682, 0.7902], ["O", 0.5359, 0.6049, 0.5778], ["B", 0.9205, 0.0368, 0.7117], ["Zn", 0.9795, 0.6511, 0.564], ["O", 0.2186, 0.3563, 0.7081], ["B", 0.8643, 0.6185, 0.8307], ["O", 0.1353, 0.6382, 0.8083], ["O", 0.8035, 0.0318, 0.726], ["O", 0.3691, 0.3576, 0.4052], ["O", 0.4254, 0.8414, 0.4818], ["B", 0.4001, 0.935, 0.5067], ["O", 0.9827, 0.1167, 0.8869], ["B", 0.4006, 0.425, 0.4367], ["Zn", 0.6925, 0.3574, 0.7055], ["B", 0.038, 0.4111, 0.578], ["B", 0.9302, 0.1641, 0.435], ["O", 0.6685, 0.1944, 0.6166], ["B", 0.9325, 0.8263, 0.8576], ["O", 0.6349, 0.8692, 0.6003], ["O", 0.9285, 0.9462, 0.8471], ["O", 0.2997, 0.776, 0.4303], ["B", 0.0439, 0.6128, 0.6658], ["O", 0.3673, 0.4819, 0.5817], ["B", 0.2514, 0.4613, 0.5669], ["O", 0.9586, 0.7623, 0.9599], ["O", 0.7439, 0.5841, 0.835], ["O", 0.1097, 0.7136, 0.6716], ["O", 0.7836, 0.9925, 0.9582], ["O", 0.2084, 0.9428, 0.6978], ["O", 0.9486, 0.5301, 0.8226], ["O", 0.9297, 0.6291, 0.6469], ["O", 0.8361, 0.367, 0.7323], ["B", 0.5518, 0.1998, 0.9244], ["O", 0.3358, 0.8585, 0.6522], ["O", 0.2134, 0.0533, 0.9657], ["O", 0.7263, 0.5236, 0.9579], ["B", 0.6127, 0.7624, 0.7566], ["O", 0.0891, 0.2281, 0.6453], ["B", 0.9149, 0.4601, 0.7334], ["B", 0.7308, 0.041, 0.9254], ["B", 0.2322, 0.2377, 0.7204], ["O", 0.8451, 0.8481, 0.4021], ["O", 0.4151, 0.0895, 0.5922], ["B", 0.1971, 0.0352, 0.5097], ["B", 0.2593, 0.1596, 0.8272], ["O", 0.0121, 0.9756, 0.729], ["O", 0.4891, 0.2458, 0.9567], ["O", 0.5818, 0.4806, 0.6957], ["B", 0.8601, 0.495, 0.4586], ["O", 0.9656, 0.0427, 0.428], ["B", 0.924, 0.7368, 0.9233], ["B", 0.4705, 0.0599, 0.5585], ["O", 0.496, 0.5058, 0.4337], ["O", 0.1036, 0.7587, 0.5568], ["O", 0.146, 0.9623, 0.5364], ["B", 0.7033, 0.4043, 0.4973], ["B", 0.1054, 0.1312, 0.8783], ["B", 0.3039, 0.1059, 0.6101], ["O", 0.0597, 0.2104, 0.9634], ["Zn", 0.6728, 0.7342, 0.571], ["O", 0.4554, 0.9454, 0.5414], ["O", 0.5922, 0.085, 0.7342], ["O", 0.1324, 0.4225, 0.8221], ["O", 0.5281, 0.6095, 0.8435], ["B", 0.1608, 0.8639, 0.5615], ["O", 0.1289, 0.6231, 0.4044], ["B", 0.3908, 0.8507, 0.4439], ["B", 0.46, 0.6359, 0.6114], ["O", 0.6185, 0.0938, 0.9282], ["B", 0.4755, 0.6679, 0.8121], ["O", 0.5796, 0.3877, 0.6352], ["O", 0.8172, 0.2082, 0.426], ["B", 0.1496, 0.1417, 0.9466], ["B", 0.3168, 0.0705, 0.7645], ["B", 0.0549, 0.1658, 0.6763], ["B", 0.6114, 0.3045, 0.6085], ["B", 0.1369, 0.0142, 0.7274], ["Zn", 0.3238, 0.6299, 0.871], ["B", 0.7964, 0.667, 0.723], ["O", 0.588, 0.3298, 0.5708], ["O", 0.2667, 0.6936, 0.7547], ["O", 0.0158, 0.2407, 0.4498], ["O", 0.8064, 0.687, 0.5412], ["O", 0.5425, 0.2578, 0.8909], ["B", 0.7382, 0.5801, 0.9235], ["B", 0.3434, 0.4568, 0.5053], ["B", 0.8533, 0.7262, 0.6558], ["O", 0.8879, 0.584, 0.7293], ["B", 0.11, 0.2275, 0.6068], ["O", 0.2833, 0.4594, 0.8718], ["B", 0.5494, 0.486, 0.6592], ["O", 0.1343, 0.1547, 0.7083], ["Zn", 0.207, 0.7627, 0.711], ["O", 0.9344, 0.4879, 0.4273], ["O", 0.8841, 0.3667, 0.9866], ["O", 0.8944, 0.7394, 0.8329], ["B", 0.1153, 0.4306, 0.7067], ["O", 0.7865, 0.0262, 0.891], ["O", 0.3583, 0.6948, 0.9168], ["O", 0.3328, 0.4138, 0.469], ["O", 0.6387, 0.2997, 0.5054], ["O", 0.0291, 0.2858, 0.5831], ["O", 0.8367, 0.6516, 0.9135], ["O", 0.5268, 0.7257, 0.7836], ["O", 0.3719, 0.7182, 0.6021], ["O", 0.1807, 0.1608, 0.9088], ["O", 0.7939, 0.737, 0.6904], ["O", 0.1287, 0.1278, 0.4937], ["O", 0.4108, 0.9807, 0.7534], ["B", 0.6978, 0.1248, 0.6477], ["O", 0.314, 0.0204, 0.4954], ["O", 0.3463, 0.6679, 0.8175], ["O", 0.7267, 0.0037, 0.6462], ["B", 0.7957, 0.5922, 0.5162], ["O", 0.336, 0.5294, 0.9625], ["O", 0.9448, 0.1096, 0.6797], ["B", 0.2298, 0.3898, 0.8431], ["O", 0.6979, 0.1778, 0.6844], ["O", 0.8235, 0.8119, 0.6283], ["B", 0.0727, 0.5333, 0.8165], ["O", 0.2911, 0.2804, 0.8393], ["O", 0.0849, 0.4951, 0.6745], ["O", 0.4505, 0.9328, 0.421], ["O", 0.9503, 0.4826, 0.5645], ["B", 0.3128, 0.8192, 0.6156], ["O", 0.5977, 0.8716, 0.7394], ["O", 0.4967, 0.6824, 0.9678], ["O", 0.0402, 0.4333, 0.7383], ["O", 0.337, 0.1026, 0.8048], ["O", 0.2194, 0.1861, 0.4327], ["B", 0.1265, 0.1842, 0.4593], ["O", 0.451, 0.5082, 0.5193]]}, "structure_after_r2scan": {"lattice_angstrom": [[10.88, 0.0, 0.0], [0.0, 10.88, 0.0], [0.0, 0.0, 34.928]], "sites_fractional": [["Si", 0.9416, 0.9594, 0.3886], ["Si", 0.263, 0.2543, 0.3923], ["Si", 0.0175, 0.5287, 0.3901], ["Si", 0.2328, 0.7244, 0.3902], ["Si", 0.5131, 0.0101, 0.3849], ["Si", 0.7263, 0.202, 0.3878], ["Si", 0.5504, 0.5464, 0.3906], ["Si", 0.7507, 0.7494, 0.3793], ["Si", 0.1203, 0.3706, 0.3554], ["Si", 0.3706, 0.1246, 0.3503], ["Si", 0.1176, 0.8729, 0.3556], ["Si", 0.3815, 0.6228, 0.352], ["Si", 0.634, 0.3758, 0.356], ["Si", 0.8635, 0.1087, 0.3457], ["Si", 0.6187, 0.8741, 0.3455], ["Si", 0.8829, 0.6225, 0.3464], ["Si", 0.9979, 0.2472, 0.3131], ["Si", 0.2439, 0.9968, 0.3132], ["Si", 0.0044, 0.754, 0.3106], ["Si", 0.2496, 0.4948, 0.3137], ["Si", 0.5018, 0.2548, 0.3135], ["Si", 0.7427, 0.9931, 0.307], ["Si", 0.4932, 0.7466, 0.3099], ["Si", 0.7511, 0.4943, 0.3117], ["Si", 0.125, 0.125, 0.2725], ["Si", 0.375, 0.375, 0.2725], ["Si", 0.125, 0.625, 0.2725], ["Si", 0.375, 0.875, 0.2725], ["Si", 0.625, 0.125, 0.2725], ["Si", 0.875, 0.375, 0.2725], ["Si", 0.625, 0.625, 0.2725], ["Si", 0.875, 0.875, 0.2725], ["Si", 0.0, 0.0, 0.2336], ["Si", 0.25, 0.25, 0.2336], ["Si", 0.0, 0.5, 0.2336], ["Si", 0.25, 0.75, 0.2336], ["Si", 0.5, 0.0, 0.2336], ["Si", 0.75, 0.25, 0.2336], ["Si", 0.5, 0.5, 0.2336], ["Si", 0.75, 0.75, 0.2336], ["Si", 0.125, 0.375, 0.1947], ["Si", 0.375, 0.125, 0.1947], ["Si", 0.125, 0.875, 0.1947], ["Si", 0.375, 0.625, 0.1947], ["Si", 0.625, 0.375, 0.1947], ["Si", 0.875, 0.125, 0.1947], ["Si", 0.625, 0.875, 0.1947], ["Si", 0.875, 0.625, 0.1947], ["Si", 0.0, 0.25, 0.1557], ["Si", 0.25, 0.0, 0.1557], ["Si", 0.0, 0.75, 0.1557], ["Si", 0.25, 0.5, 0.1557], ["Si", 0.5, 0.25, 0.1557], ["Si", 0.75, 0.0, 0.1557], ["Si", 0.5, 0.75, 0.1557], ["Si", 0.75, 0.5, 0.1557], ["Si", 0.125, 0.125, 0.1168], ["Si", 0.375, 0.375, 0.1168], ["Si", 0.125, 0.625, 0.1168], ["Si", 0.375, 0.875, 0.1168], ["Si", 0.625, 0.125, 0.1168], ["Si", 0.875, 0.375, 0.1168], ["Si", 0.625, 0.625, 0.1168], ["Si", 0.875, 0.875, 0.1168], ["Si", 0.9989, 0.0017, 0.0775], ["Si", 0.2479, 0.2531, 0.0779], ["Si", 0.0048, 0.4981, 0.0777], ["Si", 0.2422, 0.7571, 0.0805], ["Si", 0.5043, 0.9966, 0.0775], ["Si", 0.7497, 0.2523, 0.0774], ["Si", 0.501, 0.502, 0.0776], ["Si", 0.751, 0.7469, 0.0765], ["Si", 0.1379, 0.3847, 0.0364], ["Si", 0.3731, 0.1264, 0.0415], ["Si", 0.1216, 0.8766, 0.0384], ["Si", 0.3716, 0.6377, 0.0447], ["Si", 0.6276, 0.3814, 0.0372], ["Si", 0.8806, 0.13, 0.0383], ["Si", 0.6312, 0.8718, 0.0356], ["Si", 0.8779, 0.619, 0.0386], ["Si", 0.9918, 0.2745, 0.0016], ["Si", 0.2699, 0.9848, 0.0032], ["Si", 0.0208, 0.7257, 0.0017], ["Si", 0.2449, 0.5434, 0.0003], ["Si", 0.5169, 0.2308, 0.0042], ["Si", 0.7325, 0.0293, 0.0004], ["Si", 0.4674, 0.7748, 0.0035], ["Si", 0.7818, 0.4733, 0.9983], ["O", 0.6994, 0.5059, 0.5187], ["O", 0.4785, 0.5945, 0.6411], ["O", 0.2244, 0.4525, 0.5241], ["O", 0.279, 0.0809, 0.6456], ["O", 0.1283, 0.6306, 0.9873], ["B", 0.6843, 0.0906, 0.7069], ["O", 0.66, 0.562, 0.8951], ["O", 0.3129, 0.1999, 0.738], ["O", 0.7583, 0.4171, 0.4599], ["O", 0.1735, 0.0857, 0.8471], ["Zn", 0.3262, 0.3015, 0.8936], ["O", 0.5195, 0.1501, 0.5323], ["O", 0.8761, 0.5818, 0.4852], ["B", 0.5699, 0.2648, 0.533], ["B", 0.6568, 0.5925, 0.8571], ["O", 0.2248, 0.8974, 0.592], ["O", 0.6882, 0.679, 0.7426], ["O", 0.6126, 0.1113, 0.401], ["O", 0.1998, 0.175, 0.5892], ["B", 0.263, 0.9722, 0.6642], ["O", 0.1836, 0.0335, 0.759], ["B", 0.44, 0.535, 0.5537], ["O", 0.9615, 0.8303, 0.8985], ["O", 0.6148, 0.1195, 0.0009], ["B", 0.9001, 0.0457, 0.8756], ["B", 0.5116, 0.9766, 0.7367], ["O", 0.3709, 0.8829, 0.9885], ["O", 0.6547, 0.6527, 0.402], ["O", 0.1379, 0.4628, 0.5866], ["B", 0.7172, 0.9008, 0.617], ["B", 0.4008, 0.6297, 0.9453], ["B", 0.2602, 0.6688, 0.7855], ["O", 0.5191, 0.6138, 0.5731], ["B", 0.908, 0.0477, 0.7071], ["Zn", 0.9575, 0.6574, 0.5727], ["O", 0.2122, 0.3694, 0.705], ["B", 0.8775, 0.6312, 0.8294], ["O", 0.1417, 0.6443, 0.7984], ["O", 0.7877, 0.0331, 0.7179], ["O", 0.3704, 0.3554, 0.4039], ["O", 0.4316, 0.8404, 0.4802], ["B", 0.3893, 0.93, 0.504], ["O", 0.0013, 0.106, 0.8897], ["B", 0.3945, 0.429, 0.4345], ["Zn", 0.6748, 0.3548, 0.6983], ["B", 0.0197, 0.4148, 0.5775], ["B", 0.9291, 0.1659, 0.4332], ["O", 0.6599, 0.2018, 0.6083], ["B", 0.9286, 0.8415, 0.8603], ["O", 0.6245, 0.8718, 0.5938], ["O", 0.9091, 0.9576, 0.8476], ["O", 0.3013, 0.7736, 0.4294], ["B", 0.0329, 0.6315, 0.6674], ["O", 0.3495, 0.4923, 0.5779], ["B", 0.2339, 0.4686, 0.5631], ["O", 0.9557, 0.7785, 0.963], ["O", 0.7554, 0.6045, 0.8342], ["O", 0.0687, 0.7339, 0.6843], ["O", 0.77, 0.0189, 0.9547], ["O", 0.1904, 0.9578, 0.6955], ["O", 0.9541, 0.5417, 0.8157], ["O", 0.933, 0.6457, 0.6409], ["O", 0.824, 0.3493, 0.7219], ["B", 0.5417, 0.2392, 0.9265], ["O", 0.3181, 0.8647, 0.6517], ["O", 0.2125, 0.0554, 0.9654], ["O", 0.7286, 0.5251, 0.9576], ["B", 0.5992, 0.7615, 0.7526], ["O", 0.0838, 0.242, 0.6432], ["B", 0.8949, 0.4488, 0.7239], ["B", 0.7378, 0.0973, 0.9249], ["B", 0.2234, 0.2506, 0.7178], ["O", 0.8441, 0.8488, 0.4015], ["O", 0.403, 0.0992, 0.589], ["B", 0.1822, 0.0286, 0.5072], ["B", 0.2594, 0.1486, 0.825], ["O", 0.9971, 0.995, 0.7278], ["O", 0.4751, 0.2637, 0.9602], ["O", 0.5664, 0.4811, 0.691], ["B", 0.857, 0.4961, 0.457], ["O", 0.9641, 0.0442, 0.4269], ["B", 0.9165, 0.7568, 0.9267], ["B", 0.4531, 0.0693, 0.5544], ["O", 0.4912, 0.5083, 0.4327], ["O", 0.0789, 0.7669, 0.5619], ["O", 0.1289, 0.9625, 0.5352], ["B", 0.6904, 0.4114, 0.493], ["B", 0.1211, 0.1197, 0.8803], ["B", 0.2927, 0.1119, 0.6075], ["O", 0.0637, 0.2196, 0.9635], ["Zn", 0.657, 0.7359, 0.5642], ["O", 0.4385, 0.9534, 0.5391], ["O", 0.5753, 0.0802, 0.7246], ["O", 0.1367, 0.4293, 0.81], ["O", 0.5385, 0.6035, 0.8419], ["B", 0.1419, 0.8696, 0.5622], ["O", 0.1288, 0.6226, 0.4038], ["B", 0.3935, 0.848, 0.4423], ["B", 0.4483, 0.6445, 0.6074], ["O", 0.659, 0.1922, 0.9297], ["B", 0.4834, 0.6612, 0.811], ["O", 0.578, 0.3947, 0.63], ["O", 0.8156, 0.2105, 0.4252], ["B", 0.1533, 0.1495, 0.9484], ["B", 0.3081, 0.0782, 0.7602], ["B", 0.0459, 0.1791, 0.6737], ["B", 0.6005, 0.3124, 0.6021], ["B", 0.1221, 0.0312, 0.7253], ["Zn", 0.3379, 0.591, 0.8682], ["B", 0.7706, 0.6579, 0.7138], ["O", 0.5672, 0.338, 0.5652], ["O", 0.2909, 0.7141, 0.7524], ["O", 0.0165, 0.2428, 0.4471], ["O", 0.7993, 0.687, 0.5399], ["O", 0.4889, 0.2628, 0.893], ["B", 0.7419, 0.5859, 0.924], ["B", 0.3254, 0.4665, 0.5013], ["B", 0.843, 0.7323, 0.6493], ["O", 0.8568, 0.5686, 0.718], ["B", 0.0983, 0.2329, 0.6042], ["O", 0.242, 0.4457, 0.8709], ["B", 0.5394, 0.4903, 0.6541], ["O", 0.1217, 0.1706, 0.7065], ["Zn", 0.1975, 0.7815, 0.7144], ["O", 0.9331, 0.4893, 0.4263], ["O", 0.8854, 0.3697, 0.9859], ["O", 0.9211, 0.7452, 0.8363], ["B", 0.1079, 0.4418, 0.7019], ["O", 0.7886, 0.0751, 0.8899], ["O", 0.3818, 0.6738, 0.9106], ["O", 0.3167, 0.4241, 0.4651], ["O", 0.6192, 0.3093, 0.4997], ["O", 0.0146, 0.2883, 0.581], ["O", 0.8326, 0.6694, 0.9164], ["O", 0.5349, 0.7342, 0.7857], ["O", 0.3618, 0.7301, 0.6002], ["O", 0.192, 0.1752, 0.9098], ["O", 0.7716, 0.7308, 0.6816], ["O", 0.1222, 0.128, 0.492], ["O", 0.394, 0.9847, 0.7462], ["B", 0.6882, 0.1298, 0.6389], ["O", 0.2928, 0.9989, 0.4909], ["O", 0.3549, 0.6416, 0.8135], ["O", 0.724, 0.0109, 0.6364], ["B", 0.7935, 0.5906, 0.5151], ["O", 0.3298, 0.5323, 0.9613], ["O", 0.9373, 0.1189, 0.6752], ["B", 0.2118, 0.3856, 0.8373], ["O", 0.681, 0.1774, 0.676], ["O", 0.8156, 0.8165, 0.6216], ["B", 0.0775, 0.5416, 0.8077], ["O", 0.2675, 0.2733, 0.8349], ["O", 0.0895, 0.5178, 0.6712], ["O", 0.4521, 0.9306, 0.4194], ["O", 0.9279, 0.4878, 0.5684], ["B", 0.3007, 0.8286, 0.6144], ["O", 0.5774, 0.8673, 0.7338], ["O", 0.4939, 0.6846, 0.9672], ["O", 0.021, 0.432, 0.73], ["O", 0.3369, 0.102, 0.8002], ["O", 0.2209, 0.1849, 0.432], ["B", 0.1248, 0.1845, 0.4574], ["O", 0.433, 0.5176, 0.5154]]}, "definitions": "The barrier for holes is the channel's valence edge less the insulator's, and that for electrons is the insulator's conduction edge less the channel's. By our own rule, the glass's valence edge passes over one filled level for every 20 anions, which in oxides usually puts it 0.2 to 0.7 eV under the highest, and with nitrogen can put it further. Its conduction edge passes over up to as many empty levels that are spread over fewer than ten atoms.", "run_times": ["r²SCAN and HSE06 on the channel's crystal in our DFT code (8 atoms): 26 s on 16 vCPUs (Intel Xeon).", "melt, quench and vibrations of the glass with PET-MAD, 6 runs (130 atoms): 3,396 to 3,554 s each on 4 vCPUs (AMD EPYC).", "r²SCAN relaxation of the glass in our DFT code, 6 runs (130 atoms): 286 to 789 s each on 16 vCPUs (AMD EPYC).", "levels of the glass in our DFT code, once with HSE06 and twice with dielectric-dependent PBE0, 6 runs (130 atoms): 367 to 779 s each on 16 vCPUs (AMD EPYC, Intel Xeon).", "melt and quench of the insulator on the channel with PET-MAD, 10 runs (251 atoms): 706 to 3,174 s each on 16 vCPUs (AMD EPYC, Intel Xeon).", "r²SCAN relaxation of the stack in our DFT code, 10 runs (251 atoms): 131 to 275 s each on 16 vCPUs (AMD EPYC, Intel Xeon)."]}